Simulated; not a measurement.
{"formula": "Pt5Sn2", "space_group": "P4/mmm", "property": "relaxed structure and formation energy", "method": {"name": "r²SCAN", "program": "our DFT code", "known_error": "On alloys and other crystals with few anions or none in our tests, it missed measured formation enthalpies by 0.05 eV per atom and volumes by 1.5% on average. Its competing phases and elements may have used any of our builds. Put on one zero, their energies agreed within 0.13 meV per atom in nine of ten, but about one magnetic run in fifty ended in another state."}, "notes": ["A learned potential took the relaxation's first steps, and DFT finished it. No distortion of lower symmetry was looked for, except any that an order of spins or orbitals brings, so the crystal may be unstable against one.", "The values with spin–orbit coupling rest on a further run, with no atom moved. All the others leave it out. In our tests on six compounds, our DFT code and VASP differed by 0.01 eV per atom on average in the coupling's effect on the formation energy.", "The hull is built from a list of measured and predicted phases of these elements, in the same method. Most of those were relaxed by a learned potential and then loosely by DFT, which in a few left the potential's cell as it was.", "In our tests the cohesive energies of 22 transition metals missed by 0.4 eV per atom on average, and a compound carries its elements' errors in proportion.", "The states at the Fermi level are averaged over about 0.1 eV.", "A label such as Pt1 counts that element's sites, in the structure's order.", "The formation energy is relative to fcc Pt and grey Sn.", "Our list of phases has no other structure of this formula, so none was compared.", "r²SCAN puts grey tin, the reference for Sn, about 0.1 eV per atom too far below white tin, the metal (against the real difference in Mehl et al., arXiv:2010.07168). So a metal's formation energy can be about 0.1 eV too high for each Sn atom, as our fit to measured intermetallics also finds, with a wide scatter. That changes its energy above the hull only where elemental Sn is a competing phase."], "values": {"formation_energy_eV_per_atom": -0.389, "energy_above_hull_meV_per_atom": 34, "cohesive_energy_eV_per_atom": 5.38, "band_gap_eV": 0.0, "states_at_fermi_level_per_eV_per_atom": 0.18, "unenhanced_sommerfeld_coefficient_mJ_per_K2_per_mol_of_atoms": 0.43, "density_g_per_cm3": 16.39, "volume_Å3_per_atom": 17.56, "magnetic_order": "none", "formation_energy_with_spin_orbit_eV_per_atom": -0.341, "band_gap_with_spin_orbit_eV": 0.0, "states_at_fermi_level_with_spin_orbit_per_eV_per_atom": 0.21, "dimensions_of_bonding": 3, "is_polar": false, "nearest_neighbours_Å": {"Pt–Sn": 2.7, "Pt–Pt": 2.83}, "neighbours": {"Pt1": "8 Pt at 2.83 Å and 4 Sn at 2.84 Å [cuboctahedron]", "Pt2": "4 Sn (2 at 2.70 and 2 at 2.83 Å) and 6 Pt (2 at 2.83 and 4 at 2.84 Å)", "Sn1": "8 Pt at 2.70 Å [distorted cube]", "Sn2": "12 Pt (8 at 2.83 and 4 at 2.84 Å) [cuboctahedron]"}, "lowest_mixture_of_other_formulas": [{"formula": "Pt3Sn", "space_group": "Pm-3m", "share_of_atoms": 0.857, "formation_energy_eV_per_atom": -0.393, "structure_is_from": "the Materials Project"}, {"formula": "PtSn", "space_group": "P6_3/mmc", "share_of_atoms": 0.143, "formation_energy_eV_per_atom": -0.607, "structure_is_from": "the Materials Project"}], "energy_above_that_mixture_meV_per_atom": 34}, "structure": {"cell": {"a": 4.023, "c": 7.595}, "sites": [["Pt", "1a", 0, 0, 0], ["Pt", "4i", 0, 0.5, 0.2622], ["Sn", "1b", 0, 0, 0.5], ["Sn", "1c", 0.5, 0.5, 0]], "relaxed_in": "r²SCAN", "before_relaxation": {"source": "a calculated one from the Open Quantum Materials Database", "space_group": "P4/mmm", "cell": {"a": 4.063, "c": 7.621}, "sites": [["Pt", "1a", 0, 0, 0], ["Pt", "4i", 0, 0.5, 0.2629], ["Sn", "1b", 0, 0, 0.5], ["Sn", "1c", 0.5, 0.5, 0]]}}, "notes_on_the_results": {"notes": ["The relaxed crystal is itself among the listed phases, one from OQMD.", "No lower state came from starting with parallel spins.", "Its electrons could fill whole bands, but these overlap the next by at least 1.13 eV."]}, "run_times": {"relaxation_and_ground_state": ["The learned potential PET-MAD, first guess at the structure, which DFT may not use (7 atoms): 11 s on 4 vCPUs (Intel Xeon).", "Our DFT code, r²SCAN single point, 5 runs (7 atoms): from 8 s (64 k-points, spin-polarised) to 14 s (720 k-points) on 4 vCPUs (AMD EPYC), summing to 53 s.", "Our DFT code, r²SCAN relaxation (7 atoms, 294 k-points, 4 steps): 13 s on 4 vCPUs (AMD EPYC).", "Our DFT code, r²SCAN relaxation (7 atoms, 720 k-points, 4 steps): 10 s on 16 vCPUs (AMD EPYC).", "Our DFT code, r²SCAN single point with band energies (7 atoms, 384 k-points, bands at 160 k-points): 15 s on 4 vCPUs (AMD EPYC).", "Our DFT code, r²SCAN single point with density of states (7 atoms, 144 k-points, 1,152-point k-mesh for the density of states): 17 s on 4 vCPUs (AMD EPYC).", "Our DFT code, r²SCAN+SOC single point with density of states (7 atoms, 144 k-points, 1,152-point k-mesh for the density of states): 15 s on 16 vCPUs (AMD EPYC).", "Together these used 14 vCPU-minutes."]}}